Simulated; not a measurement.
{"formula": "Mn3TeO6", "space_group": "R-3", "property": "dielectric response", "method": {"name": "r²SCAN+U (U = 1.7 eV on Mn) finite displacements for the vibrations and the Born charges, by forces and Berry phases, and HSE06 perturbation theory for the electronic permittivity, at 0 K, in its magnetic order and averaged over that order's domains", "program": "dft", "known_error": "In our tests of this method on magnetic insulators in which HSE06 gave a value, most of them with a U, the electronic permittivity was typically 5% from the measured one (12 crystals, whose mean errors reached 10%), and the static one typically 7% (15, many measured at room temperature, whose mean errors reached 21%)."}, "notes": ["Perturbation theory here doesn't take r²SCAN with spin, so the electronic permittivity is HSE06's, on the same structure.", "The indices and the reflectance, at normal incidence, hold well below the gap and above the vibrations, and the polarisability is by Clausius and Mossotti's relation. A single permittivity is a mean over directions, and the single index and the reflectance follow from the mean electronic permittivity. The principal indices are listed lowest first, and the birefringence is their spread.", "Tensors have x along a and y in the plane of a and b, and a Born tensor is that of the atom at its site's listed position, with a row for each direction of the field. An element's sites are numbered in the structure's order.", "The listed frequencies are harmonic, at Γ and transverse, with each degenerate set given once. Stability away from Γ wasn't calculated.", "The values leave out spin–orbit coupling.", "The remaining notes are on the crystal's structure and ground state.", "In our tests on oxides of divalent Mn or Ni, the gap in r²SCAN with a U was mostly too narrow, by up to 1.8 eV.", "r²SCAN+U can choose the wrong magnetic order, or give one to a crystal that really has none."], "structure": {"cell": {"a": 8.885, "c": 10.714}, "sites": [["Mn", "18f", 0.0382, 0.264, 0.2134], ["Te", "3a", 0, 0, 0], ["Te", "3b", 0, 0, 0.5], ["O", "18f", 0.0265, 0.1831, 0.889], ["O", "18f", 0.0318, 0.1974, 0.403]], "relaxed_in": "r²SCAN+U (U = 1.7 eV on Mn)", "starting_structure": "a measured one from the Crystallography Open Database"}, "values": {"static_permittivity": 11.6, "electronic_permittivity": 3.76, "ionic_permittivity": 7.83, "refractive_index": 1.94, "principal_refractive_indices": [1.933, 1.944, 1.944], "birefringence": 0.011, "reflectance_below_the_gap": 0.102, "electronic_polarisability_Å3_per_formula_unit": 14.0, "static_permittivity_tensor": [[12.2, 0, 0], [0, 12.2, 0], [0, 0, 10.3]], "electronic_permittivity_tensor": [[3.78, 0, 0], [0, 3.78, 0], [0, 0, 3.74]], "born_charges_e": [{"site": "Mn", "mean": 2.38, "tensor": [[2.37, -0.03, -0.03], [0.05, 2.45, -0.02], [-0.15, 0.03, 2.33]]}, {"site": "Te1", "mean": 4.94, "tensor": [[4.66, 0.02, 0], [-0.02, 4.66, 0], [0, 0, 5.52]]}, {"site": "Te2", "mean": 4.95, "tensor": [[5.33, 0.22, 0], [-0.22, 5.33, 0], [0, 0, 4.19]]}, {"site": "O1", "mean": -2.01, "tensor": [[-1.89, 0.19, -0.23], [0.16, -2.3, 0.5], [-0.14, 0.37, -1.84]]}, {"site": "O2", "mean": -2.02, "tensor": [[-1.7, 0.1, -0.15], [0.13, -2.27, 0.38], [-0.07, 0.49, -2.11]]}], "infrared_active_frequencies_cm-1": [118, 122, 144, 171, 199, 211, 235, 244, 272, 311, 326, 352, 383, 394, 446, 463, 590, 618, 641, 663], "permittivity_that_each_adds": [0.24, 0.06, 0.33, 0.01, 1.88, 0.35, 1.02, 0.71, 0.02, 0.0, 0.2, 0.02, 1.56, 0.56, 0.14, 0.02, 0.16, 0.37, 0.08, 0.1], "other_optical_frequencies_cm-1": [127, 150, 162, 186, 208, 214, 228, 235, 258, 259, 414, 422, 429, 451, 620, 667, 705, 708], "highest_polar_longitudinal_frequency_cm-1": 725}, "ground_state": {"method": "r²SCAN+U", "program": "dft", "energy_above_hull_meV_per_atom": 9, "magnetic_order": "antiferromagnetic"}, "notes_on_the_results": {"notes": ["Of the 7.83 that the ions add to the mean permittivity, 1.88 comes from the vibration at 199 cm⁻¹ (kinetic energy 47% Mn, 35% O and 17% Te), 1.56 from that at 383 cm⁻¹ (70% O and 27% Te) and 1.02 from that at 235 cm⁻¹ (58% Mn, 29% Te and 13% O). The lowest vibration that adds 0.1 or more is at 118 cm⁻¹ (47% Mn, 39% Te and 14% O), and adds 0.24. The polar vibrations' mean frequency, weighted by what each adds and taken over inverse squares, is 235 cm⁻¹.", "The lowest optical vibration's kinetic energy is 47% Mn, 39% Te and 14% O, and the highest one's 99% O.", "The structure's symmetry forbids piezoelectricity.", "For comparison, the crystal was relaxed again and calculated wholly in PBEsol, with a U of 3.9 eV on Mn. Its volume there is 0.1% larger. Its gap on the k-mesh is then 1.14 eV. That gives a mean electronic permittivity of 4.40 and a static one of 12.4, with the lowest vibration at 113 cm⁻¹. That relaxation, and any run in PBEsol with phonons or Berry phases, count in this record's times, but not in its values."]}, "run_times": {"this_property": ["r²SCAN+U finite-difference Γ-point phonons with their ground state (40 atoms, 36 k-points, spin-polarised): 90 min on 16 vCPUs (AMD EPYC).", "r²SCAN+U single point with Berry-phase polarisation, 44 runs (40 atoms, 75 k-points, spin-polarised): 6.5 to 20 min each on 16 vCPUs, summing to 7.4 h.", "r²SCAN+U single point with Berry-phase polarisation, 17 runs (40 atoms, 75 k-points, spin-polarised): 56 to 59 s each on one H100 GPU, summing to 16 min.", "HSE06 single point (40 atoms, 8 k-points, spin-polarised): 57 s on 16 vCPUs (AMD EPYC).", "HSE06 DFPT permittivity and Born charges with their ground state (40 atoms, 8 k-points, spin-polarised): 41 min on 32 vCPUs (Intel Xeon).", "PBEsol+U single point (40 atoms, 18 k-points, spin-polarised): 21 s on 4 vCPUs (AMD EPYC).", "PBEsol+U single point (40 atoms, 72 k-points, spin-polarised): 4 s on one H100 GPU.", "PBEsol+U relaxation (40 atoms, 18 k-points, spin-polarised, 5 steps): 35 s on 4 vCPUs (AMD EPYC).", "PBEsol+U single point with band energies (40 atoms, 72 k-points, bands at 68 k-points, spin-polarised): 48 s on 16 vCPUs (AMD EPYC).", "PBEsol+U single point with band energies (40 atoms, 72 k-points, bands at 8 k-points, spin-polarised): 2.9 min on 4 vCPUs (Intel Xeon Platinum 8259CL).", "PBEsol+U DFPT Γ-point phonons, permittivity and Born charges with their ground state (40 atoms, 50 k-points, further k-points of its own for the field's response, spin-polarised): 13 min on 16 vCPUs (AMD EPYC).", "Together these used 168 vCPU-hours and 16 min of an H100."]}}